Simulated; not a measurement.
{"formula": "BaInAlF6", "space_group": "P3m1", "property": "surface energy and band edges", "of": {"face": "(1 1 -2 0)", "termination": "2 F, with BaInAlF2 at 1.31 Å beneath it as cut"}, "method": {"name": "r²SCAN on a slab, with HSE06 for the band edges that are marked so", "program": "dft", "known_error": "In our tests on ten faces, ionisation energies were on average 0.4 eV off in HSE06 and 0.8 in r²SCAN, and up to 1.1 and 1.7 too low (MgO), and seven faces' affinities 0.3 and 0.4 eV off on average, and up to 0.9 and 1.2; the surface energy is untested."}, "notes": ["The band edges are the crystal's own, and leave out the face's states in the gap.", "The cut parts a slightly buckled plane of atoms, and a face that ends in the whole plane can have very different values.", "The cut breaks 17.3 Ba–F (2.77 to 3.09 Å) and 13.0 In–F (2.68 to 2.82 Å) bonds per nm², for the two new faces together.", "The slab is bare and stoichiometric. A learned potential (PET-OMat) chose its cut and starting positions, from which r²SCAN relaxed it, with its middle held. A reconstruction may have been missed.", "The remaining notes are on the crystal's structure and ground state.", "The gap of a halide in r²SCAN is typically 25 to 35% too narrow, by our tests."], "caution": "Some of these results are doubtful; see the notes after them.", "structure": {"cell": {"a": 5.639, "c": 4.739}, "sites": [["Ba", "1a", 0, 0, 0], ["In", "1b", "1/3", "2/3", 0.4555], ["Al", "1c", "2/3", "1/3", 0.6624], ["F", "3d", 0.514, 0.486, 0.8815], ["F", "3d", 0.8236, 0.1764, 0.4579]], "relaxed_in": "r²SCAN", "starting_structure": "a calculated one from the Alexandria database", "slab": {"atoms": 54, "thickness_A": 16.9, "surface_cell": {"a": 4.74, "b": 9.77, "gamma": 90.0}}}, "values": {"surface_energy_J_per_m2": 0.35, "ionisation_energy_eV": 5.8, "electron_affinity_eV": 1.33, "ionisation_energy_hse06_eV": 6.17, "electron_affinity_hse06_eV": 1.08, "gap_at_face_eV": 3.86, "empty_surface_states_below_conduction_bottom_eV": 0.61, "tensile_surface_stress_averaged_over_directions_N_per_m": 0.3, "outer_atoms_move_out_from_slab_middle_A": {"F": {"least": -0.24, "greatest": 0.1}}}, "ground_state": {"method": "r²SCAN", "program": "dft", "energy_above_hull_meV_per_atom": 50, "magnetic_order": "none"}, "notes_on_the_results": {"notes": ["Those differ slightly, which adds to the error of any difference between the runs, and can by itself fail a check.", "Relaxing moves In atoms by up to 1.3 Å, so the values are of a face that has rearranged, and may no longer end as it was cut."]}, "run_times": {"this_property": ["The learned potential PET-OMat, first guess at the structure, which DFT may not use (9 atoms): 11 s on 4 vCPUs (AMD EPYC).", "The learned potential PET-OMat, screening and relaxations of candidate slabs, 5 runs (at most 128 atoms): from 71 s (1 face) to 6.4 min (12 faces) on 16 vCPUs, summing to 13 min.", "r²SCAN single point, 10 runs: from 24 s (54 atoms, 16 k-points, cell with vacuum) to 3.5 min (54 atoms, 100 k-points, cell with vacuum) on 16 vCPUs, summing to 12 min.", "r²SCAN single point, 6 runs: from 12 s (9 atoms, 135 k-points) to 42 s (36 atoms, 6 k-points, cell with vacuum) on 4 vCPUs (Intel Xeon), summing to 2.0 min.", "r²SCAN single point, 2 runs (45 atoms, cell with vacuum): 78 s (20 k-points) and 8.6 min (120 k-points) on 16 vCPUs (Intel Xeon).", "r²SCAN relaxation in a fixed cell, 2 runs (8 k-points, cell with vacuum): 21 s (36 atoms, 6 steps) and 51 s (54 atoms, 8 steps) on 16 vCPUs (Intel Xeon).", "r²SCAN single point with band energies (54 atoms, 15 k-points, bands at 22 k-points, cell with vacuum): 80 s on 16 vCPUs (Intel Xeon).", "r²SCAN single point with band energies, 2 runs (9 atoms, bands at 1 k-point): 7 s (48 k-points) and 8 s (80 k-points) on 4 vCPUs (Intel Xeon).", "HSE06 single point with band energies (9 atoms, 48 k-points, bands at 1 k-point): 14 s on 16 vCPUs (AMD EPYC).", "HSE06 single point (36 atoms, 6 k-points, cell with vacuum): 38 s on 16 vCPUs (AMD EPYC).", "Together these used 10 vCPU-hours.", "These runs were for 7 cuts of its faces together."]}}